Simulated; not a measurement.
{"property": "core-level binding energies and their shifts (XPS)", "surface": "α-cristobalite SiO₂(101) with 4.9 single silanols per nm²", "species": "What this step leaves on the surface.", "step": "Next cycle's ligand exchange, on α-cristobalite SiO₂(101) with 4.9 single silanols per nm²: first AlMe₃ monomer binds at O–H and loses Me as CH₄; then H₂O replaces the grafted group's Me with OH, releasing CH₄ (twice); and in this step HfCl₄ binds at the grafted group's O–H and loses Cl as HCl", "equation": "Al–O–H* + HfCl₄ → Al–O–HfCl₃* + HCl", "notation": "A star marks what is bound to the surface. The atoms before a grafted atom count the surface's hydrogens that its ligands have taken, and it may be bonded to more. Me is methyl.", "molecules": ["AlMe₃, trimethylaluminium (TMA)", "H₂O, water", "HfCl₄, hafnium tetrachloride", "HCl, hydrogen chloride"], "structure_from": "r²SCAN+rVV10 in our DFT code relaxed it, after a search with a learned potential. Nothing here shows that the step occurs, and the product may have lower forms.", "series": ["Core levels after a step on α-cristobalite SiO₂(101) with 4.9 single silanols per nm²: first AlMe₃ monomer binds at O–H and loses Me as CH₄; then H₂O replaces the grafted group's Me with OH, releasing CH₄ (twice); and in this step MCl₄ binds at the grafted group's O–H and loses Cl as HCl, changing the central atom M", "Core levels after a step on α-cristobalite SiO₂(101) with 4.9 single silanols per nm²: first AlMe₃ monomer binds at O–H and loses Me as CH₄; then H₂O replaces the grafted group's Me with OH, releasing CH₄ (twice); and in this step HfL₄ binds at the grafted group's O–H and loses L as HL, changing the ligand L", "Core levels after a step on α-cristobalite SiO₂(101) with 4.9 single silanols per nm², at a grafted M–OH: HfCl₄ binds at O–H and loses Cl as HCl, changing the hydroxide or amide that is grafted beneath"], "slab": "The slab was cut from the bulk crystal, with two sheets of tetrahedra. Its lowest layers are held at the bulk's places, and their cut bonds are capped with H. Its top was annealed with the learned potential PET-MAD-S 1.6, and r²SCAN+rVV10 then chose among several forms. Here its cell has 66 O, 32 Si, 16 H, Al, Hf and 3 Cl in all, on 1.63 nm², which makes 0.61 of the added species per nm².", "definition": "A binding energy is the energy that takes one electron out of that atom's core shell, with the other electrons relaxed and the nuclei held, as in the main line of an X-ray photoelectron spectrum (XPS). It counts from the clean face's vacuum level, with the substrate's own lines held where they are on the clean face, as spectra are aligned in practice. A measured spectrum counts from the sample's Fermi level, and so lies several eV lower, so it's the distances between the lines here, the substrate's included, that compare with one. A shift is this line less the other, so that a positive one is a higher binding energy. Its initial-state part is the change in the depth of the shell's Kohn–Sham level without a hole, and its final-state part is the rest, which is negative where the hole is better screened. Satellites, multiplets and vibrations are left out.", "method": "Plane-wave PAW DFT in VASP 6.6.1, in r²SCAN, HSE06 and PBEsol, all on that one structure, with a cutoff of 450 eV, real-space projectors, Gaussian smearing of 0.05 eV, the Γ point, and the Coulomb kernel cut off across the vacuum. The PAW files are O, Si_GW, H, Al_GW, Hf_sv_GW and Cl_GW. Each energy is the difference of two self-consistent total energies, with and without the hole (ΔSCF). The hole is spherical and has no spin, and the rest of the core is frozen. The runs have no spin. The electron leaves the slab. Our own classical correction turns the thin slab, with a hole in every cell, into a thick solid with one hole. It treats the hole as a charge in a layered dielectric (after Komsa and Pasquarello, Phys. Rev. Lett. 110, 095505, 2013), whose permittivity is the slab's own answer to a field in r²SCAN. With a hole the bands' fillings are held, with few or no empty bands, so VASP's warnings of too few bands and of their order are expected. The energy is minimised until a step gains under 3 meV, or for at most 16 steps (twice, if those still gain over 30), in PBEsol from the ground state's orbitals, and then in each other functional from the last one's. That aims at the state which grows out of the ground state, though where the hole pulls an empty level down, electrons can drift into it. Charges are Bader's, from critic2, and count the hole's own. They're only a rough guide to a shift, since a hole makes its atom's basin swell, and the border between two atoms of one element moves easily. So a species' gain of Bader electrons overstates what the hole draws from the slab, most of all where its atom is bonded to the surface. A bond here is a distance within about 0.4 Å of the sum of two covalent radii. For H that is 0.3 Å, so a line's fragment may be named without an H that bridges to the surface.", "scale": "The calculation gives only differences, so each functional is made to match one measured line of each element, which no shift depends on: Al 2p3/2 at 72.7 eV from the Fermi level in aluminium (as given by Preobrajenski et al., 2021), with HSE06 made to match r²SCAN on AlCl3 gas instead; Hf 4f7/2 at 14.2 eV from the Fermi level in hafnium (as given by the X-Ray Data Booklet), with HSE06 made to match r²SCAN on HfCl4 gas instead; Cl 2p3/2 at 207.39 eV in HCl gas (as given by Beach, 1985); O 1s at 539.9 eV in H2O gas (as given by Ozaki et al., 2016); Si 2p3/2 at 107.1 eV in SiH4 gas (our estimate from the 107.3 eV that Ozaki et al., 2016 give for Si 2p, which we take for the doublet's centre). ", "known_errors": "Our lab check was on OH, water and small molecules on oxides, half of them on TiO₂. r²SCAN missed 14 measured shifts between two lines of one element in one sample by 0.30 eV on average, or 11% of their mean size (HSE06 by 0.31 eV and PBEsol by 0.29 eV), and by 1.1 at most, and had the right sign in 14 of the 14 of 0.2 eV or more. It missed 4 distances between lines of unlike elements by 0.34 eV on average, or 0.16% (HSE06 by 0.26 eV and PBEsol by 0.53 eV), and by 0.5 at most. That met our own marks. It had no case like this one, with such a species on this sort of substrate, so these values' errors may be larger. A transition metal's own line in a compound is less sure: r²SCAN missed 6 measured shifts of Ti, Cr, Fe and Co between gases by 0.45 eV on average, or 18% (HSE06 by 0.30 eV). The scale of Al and Hf is set in a metallic crystal, and carries over to other materials less well. On such scales r²SCAN's binding energies of gases were off from measurements by -0.1 to +0.1 eV for Sn, -1.2 to -0.3 eV for Ti, -1.1 to -0.3 eV for Cr, +0.3 to +0.4 eV for Fe and +0.2 to +0.9 eV for Co (at most 0.3%), and no other element was tested. A distance between such a line and another element's has that error too, and shifts between like compounds should be surer. On the molecules by which we chose the PAW files, r²SCAN's shifts differed on average from those of all-electron PySCF, whose whole core relaxes, by 0.15 eV for Al (6%; 6 molecules; 0.09 eV in the final-state part alone), 0.04 eV for Hf (2%; 3 molecules; 0.25 eV in the final-state part alone), 0.09 eV for Cl (3%; 7 molecules; 0.03 eV in the final-state part alone), 0.03 eV for O (2%; 8 molecules; 0.05 eV in the final-state part alone) and 0.18 eV for Si (7%; 6 molecules; 0.11 eV in the final-state part alone). In tests on a few insulators and semiconductors, a line moved by 0.03 eV on average and 0.16 at most with the holes twice as far apart, at the same coverage (21 holes, in PBEsol); by 0.03 eV on average and 0.10 at most with a thicker slab (9 holes, in PBEsol); by 0.01 eV on average and 0.08 at most with a finer k-mesh (15 holes, in PBEsol); by 0.03 eV on average and 0.13 at most with a cutoff of 600 eV and exact projectors (9 holes, in r²SCAN). Between our thin slabs of one compound, the distance of the substrate's own lines from each other varies by up to about 0.4 eV (0.7 in SrTiO₃). No shift of a surface species from a free molecule was checked against measurements, and such a one also has the error of the face's vacuum level. The lines are for this coverage, and include the field of the species in the other cells. In three PBEsol tests outside metals, a quarter of the coverage moved a line by 0.14 to 0.37 eV, or 14 to 27% of the species' change to the vacuum level. A line also depends on its structure: bonds 0.02 Å shorter moved one molecule's Hf 4f by 0.22 eV.", "substrate": {"about": "Its own lines are of a hole on one atom near the clean slab's middle, which is only 4 Å under its outermost atoms, moved by their initial-state shifts to the mean of that element's atoms there.", "binding_energy_eV": {"Si 2p3/2": {"r²SCAN": 108.64, "HSE06": 108.69, "PBEsol": 108.4}, "O 1s": {"r²SCAN": 537.97, "HSE06": 537.95, "PBEsol": 537.94}}, "electronic_permittivity_in_the_slab's_middle_in_r²SCAN": 2.2, "change_of_the_vacuum_level_from_the_clean_face's_in_r²SCAN_eV": 0.08}, "lines": [{"line": "Al 2p3/2", "atom": "Al1", "which_is": "Al in AlCl3H2HfO2, bonded to 2 O, and to 2 O of the surface", "atoms_like_it_with_itself": 1, "bond_lengths_ang": {"O": [1.8, 1.81], "surface O": [1.72, 1.72]}, "height_over_the_clean_face's_outermost_heavy_atom_ang": 0.7, "binding_energy_eV": {"r²SCAN": 80.48, "HSE06": 80.48, "PBEsol": 80.26}, "shifts": [{"from": "free AlMe3's Al bonded to 3 C", "eV": {"r²SCAN": 1.14, "HSE06": 1.18, "PBEsol": 0.94}, "initial-state_part_in_r²SCAN_eV": 1.66, "final-state_part_in_r²SCAN_eV": -0.52}], "in_r²SCAN": {"bader_charge_without_and_with_the_hole_e": [2.49, 2.98], "species'_gain_of_bader_electrons_with_the_hole": 0.3, "correction_for_the_hole's_images_already_included_eV": 2.21}}, {"line": "Hf 4f7/2", "atom": "Hf2", "which_is": "Hf in AlCl3H2HfO2, bonded to 2 O and 3 Cl", "atoms_like_it_with_itself": 1, "bond_lengths_ang": {"O": [2.09, 2.13], "Cl": [2.3, 2.35, 2.36]}, "height_over_the_clean_face's_outermost_heavy_atom_ang": 3.3, "binding_energy_eV": {"r²SCAN": 23.74, "HSE06": 23.77, "PBEsol": 23.31}, "shifts": [{"from": "free HfCl4's Hf bonded to 4 Cl", "eV": {"r²SCAN": -0.53, "HSE06": -0.5, "PBEsol": -0.57}, "initial-state_part_in_r²SCAN_eV": -0.07, "final-state_part_in_r²SCAN_eV": -0.46}], "in_r²SCAN": {"bader_charge_without_and_with_the_hole_e": [2.45, 2.5], "species'_gain_of_bader_electrons_with_the_hole": 0.08, "correction_for_the_hole's_images_already_included_eV": 2.42}}, {"line": "Cl 2p3/2", "atom": "Cl3", "which_is": "Cl in AlCl3H2HfO2, bonded to Hf", "atoms_like_it_with_itself": 1, "bond_lengths_ang": {"Hf": [2.35]}, "height_over_the_clean_face's_outermost_heavy_atom_ang": 4.4, "binding_energy_eV": {"r²SCAN": 205.09, "HSE06": 205.13, "PBEsol": 205.1}, "shifts": [{"from": "free HfCl4's Cl bonded to Hf", "eV": {"r²SCAN": -1.04, "HSE06": -1.02, "PBEsol": -1.03}, "initial-state_part_in_r²SCAN_eV": -0.58, "final-state_part_in_r²SCAN_eV": -0.46}], "in_r²SCAN": {"bader_charge_without_and_with_the_hole_e": [-0.62, 0.1], "species'_gain_of_bader_electrons_with_the_hole": 0.06, "correction_for_the_hole's_images_already_included_eV": 2.46}}, {"line": "Cl 2p3/2", "atom": "Cl4", "which_is": "Cl in AlCl3H2HfO2, bonded to Hf", "atoms_like_it_with_itself": 2, "bond_lengths_ang": {"Hf": [2.36]}, "height_over_the_clean_face's_outermost_heavy_atom_ang": 2.7, "binding_energy_eV": {"r²SCAN": 205.36, "HSE06": 205.39, "PBEsol": 205.35}, "shifts": [{"from": "free HfCl4's Cl bonded to Hf", "eV": {"r²SCAN": -0.77, "HSE06": -0.76, "PBEsol": -0.78}, "initial-state_part_in_r²SCAN_eV": -0.22, "final-state_part_in_r²SCAN_eV": -0.55}], "in_r²SCAN": {"bader_charge_without_and_with_the_hole_e": [-0.64, 0.09], "species'_gain_of_bader_electrons_with_the_hole": 0.06, "range_of_the_like_atoms'_initial-state_shifts_from_this_one_eV": [0.0, 0.05], "correction_for_the_hole's_images_already_included_eV": 2.38}}, {"line": "O 1s", "atom": "O5", "which_is": "O in AlCl3H2HfO2, bonded to H, Al and Hf", "atoms_like_it_with_itself": 1, "bond_lengths_ang": {"H": [0.99], "Al": [1.8], "Hf": [2.09]}, "hydrogen_bonds": ["donated to O, 1.64 Å from the H"], "height_over_the_clean_face's_outermost_heavy_atom_ang": 1.5, "binding_energy_eV": {"r²SCAN": 538.35, "HSE06": 538.37, "PBEsol": 538.31}, "shifts": [{"from": "the substrate's own line", "eV": {"r²SCAN": 0.38, "HSE06": 0.42, "PBEsol": 0.37}, "initial-state_part_in_r²SCAN_eV": 0.47, "final-state_part_in_r²SCAN_eV": -0.09}, {"from": "free H2O's O bonded to 2 H", "eV": {"r²SCAN": -1.55, "HSE06": -1.53, "PBEsol": -1.59}, "initial-state_part_in_r²SCAN_eV": 1.06, "final-state_part_in_r²SCAN_eV": -2.61}], "in_r²SCAN": {"bader_charge_without_and_with_the_hole_e": [-1.42, -0.84], "species'_gain_of_bader_electrons_with_the_hole": 0.12, "correction_for_the_hole's_images_already_included_eV": 2.29}}, {"line": "O 1s", "atom": "O6", "which_is": "O in AlCl3H2HfO2, bonded to H, Al and Hf", "atoms_like_it_with_itself": 1, "bond_lengths_ang": {"H": [0.96], "Al": [1.81], "Hf": [2.13]}, "height_over_the_clean_face's_outermost_heavy_atom_ang": 2.3, "binding_energy_eV": {"r²SCAN": 539.3, "HSE06": 539.31, "PBEsol": 539.24}, "shifts": [{"from": "the substrate's own line", "eV": {"r²SCAN": 1.32, "HSE06": 1.36, "PBEsol": 1.3}, "initial-state_part_in_r²SCAN_eV": 1.05, "final-state_part_in_r²SCAN_eV": 0.27}, {"from": "free H2O's O bonded to 2 H", "eV": {"r²SCAN": -0.6, "HSE06": -0.59, "PBEsol": -0.66}, "initial-state_part_in_r²SCAN_eV": 1.64, "final-state_part_in_r²SCAN_eV": -2.24}], "in_r²SCAN": {"bader_charge_without_and_with_the_hole_e": [-1.41, -0.85], "species'_gain_of_bader_electrons_with_the_hole": 0.09, "correction_for_the_hole's_images_already_included_eV": 2.34}}, {"line": "O 1s", "atom": "O7", "which_is": "surface O bonded to Si, and to Al of the species", "atoms_like_it_with_itself": 2, "bond_lengths_ang": {"Si": [1.6], "species Al": [1.72]}, "height_over_the_clean_face's_outermost_heavy_atom_ang": 0.1, "binding_energy_eV": {"r²SCAN": 537.17, "HSE06": 537.16, "PBEsol": 537.19}, "shifts": [{"from": "the substrate's own line", "eV": {"r²SCAN": -0.81, "HSE06": -0.79, "PBEsol": -0.76}, "initial-state_part_in_r²SCAN_eV": -0.78, "final-state_part_in_r²SCAN_eV": -0.03}], "in_r²SCAN": {"bader_charge_without_and_with_the_hole_e": [-1.61, -0.88], "correction_for_the_hole's_images_already_included_eV": 2.12}}], "agreement_of_the_functionals": {"shifts_whose_sign_they_agree_on": 9, "shifts_whose_sign_they_disagree_on": 0, "their_mean_span": "0.07 eV, or 8% of the shifts' mean size"}, "clean_face's_top_atoms'_binding_energies_in_r²SCAN_eV": ["O bonded to H and Si, 0.3 Å deep: 538.52", "O bonded to 2 Si, 1.3 Å deep: 538.13", "O bonded to 2 Si, 1.9 Å deep: 538.04", "O bonded to 2 Si, 2.9 Å deep: 537.98"], "structure": {"about": "In Å, with z along the outward normal. The atoms with lines are numbered, and the rest of the species and the slab's nearest atoms follow.", "cell_ang": [[12.857, 0.0, 0.0], [-2.052, 12.692, 0.0], [0.0, 0.0, 24.0]], "atoms": ["Al1 0.00 0.00 0.00", "Hf2 -1.42 0.73 2.60", "Cl3 -2.38 -1.11 3.70", "Cl4 -3.43 1.85 2.04", "O5 -0.57 1.48 0.84", "O6 -0.20 -0.73 1.64", "O7 1.60 0.02 -0.62", "H -0.98 2.23 0.34", "H -0.23 -1.65 1.90", "Cl -0.30 1.90 4.23", "Si 2.00 0.67 -2.03", "O -1.89 3.24 -0.58", "O -1.31 -0.50 -0.99", "H -2.81 3.04 -0.34", "O 0.70 1.55 -2.46", "O 2.26 -0.46 -3.17", "O 3.29 1.65 -1.95", "Si -1.68 3.88 -2.08", "H -5.45 2.30 -0.18", "Si -1.71 -1.03 -2.44", "O -0.40 4.84 -1.99"]}, "run_times": ["the ground state of a slab in VASP, in PBEsol and then r²SCAN and then HSE06, with its answer to a field (119 atoms): 1,066 s on 16 vCPUs (AMD EPYC).", "a core hole of a slab in VASP, in PBEsol and then r²SCAN and then HSE06, 7 runs (119 atoms): 573 to 1,168 s each on 16 vCPUs (AMD EPYC, Intel Xeon)."]}